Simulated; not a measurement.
{"formula": "CoRh2", "space_group": "P-3m1", "property": "electric field gradients and quadrupole couplings", "method": {"name": "r²SCAN", "program": "dft", "known_error": "In our tests on 74 crystals, none a known magnet or with a U, 83 quadrupole couplings lay typically 10% from the measured ones, but small ones can be far off, and in four salts with nearly degenerate d orbitals Fe's Mössbauer splittings were mostly 1.6 to 3 times too large."}, "notes": ["The gradients are for atoms at rest. Vzz is the tensor's principal value of largest size. A coupling is the size of eQVzz/h, for the isotope's tabulated quadrupole moment Q (Stone, IAEA, INDC(NDS)-0833, 2021).", "The gradients are those of the magnetic state, whose order, uneven filling of the orbitals or slight distortion can give a site a gradient or an asymmetry that the structure's symmetry forbids. Where it makes a site's atoms differ, the largest is given. An NQR line leaves out the hyperfine field of that order, which would split it.", "The remaining notes are on the crystal's structure and ground state.", "r²SCAN puts the magnetic metals Cr, Fe and Co too low in energy beside many of their compounds, so one that has been made can seem unstable, most of all where that element is among its competing phases.", "r²SCAN can give a metal moments that are too large, or that the real one lacks, and can choose the wrong order."], "caution": "Some of these results are doubtful; see the notes after them.", "values": {"sites": {"Co": {"Vzz_1e21_V_per_m2": -1.89, "asymmetry": 0.0, "Vzz_axis": "along c", "isotope": "59Co", "quadrupole_coupling_size_MHz": 19.2, "highest_NQR_line_MHz": 4.11}, "Rh": {"Vzz_1e21_V_per_m2": -1.29, "asymmetry": 0.0}}}, "structure": {"cell": {"a": 2.651, "c": 6.399}, "sites": [["Co", "1a", 0, 0, 0], ["Rh", "2d", "1/3", "2/3", 0.3214]], "relaxed_in": "r²SCAN", "starting_structure": "a calculated one from the Alexandria database"}, "ground_state": {"method": "r²SCAN", "program": "dft", "energy_above_hull_meV_per_atom": 55, "magnetic_order": "antiferromagnetic"}, "notes_on_the_results": {"notes": ["By Löwdin's projections, Co's d orbitals hold 7.60 electrons, and dxy + dx²−y² − (dxz + dyz)/2 − dz² is +0.04, with z along the axis of Vzz. These counts move charge from anions to cations, so they compare only between sites with like neighbours, and to about 0.03 electron. A positive imbalance makes Vzz more positive, but uneven p orbitals, which aren't counted, often outweigh it.", "At Rh, a coarser mesh of k-points may change the gradient by up to a quarter, or by 0.04 × 10²¹ V/m² where it is small."]}, "run_times": {"this_property": ["r²SCAN single point with electric field gradients, 2 runs (6 atoms, spin-polarised): 17 s (2,304 k-points) and 67 s (6,727 k-points) on 16 vCPUs (Intel Xeon).", "r²SCAN single point (6 atoms, 1,444 k-points, spin-polarised): 66 s on 4 vCPUs (Intel Xeon).", "Together these used 27 vCPU-minutes."]}}